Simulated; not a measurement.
{"formula": "Sr2HgP2", "space_group": "Cmc2_1", "property": "orbital make-up of the electronic states", "method": {"name": "r²SCAN+rVV10, with Löwdin's projections of the states", "program": "our DFT code", "known_error": "In our tests on 61 crystals, our DFT code and VASP agreed within 0.05 eV on a centre and 1 point on a share nine times in ten, but another choice of orbitals often changes a share by 10 to 60% of itself, and typically moves a centre by 0.1 eV, or by 0.3 for an early metal's d and 0.7 for a metal's p."}, "notes": ["Our DFT code projects the states on free atoms' orbitals, made orthogonal by Löwdin's method, and our own script averages over energy, so counts and shares are approximate.", "A shell's centre is the mean energy of the middle 80% of its filled states, over all its element's atoms, and its marks are the means around their 10% and 90% points. Its count includes its share of the bonds, so a formally empty shell has one too.", "Energies are from the valence-band top, and states are counted down to −17 eV. A shell may have gaps between its marks, so its centre is a mean and needn't be a level. Weight in a distant band can pull a mark far out, and the centre too.", "The shares of the highest filled and the lowest empty state are means over any states that are degenerate with them. Those within 0.3 eV can differ, since a flatter band nearby can outweigh that state.", "The empty d shell of Sr is projected on for the shares, and not for the counts.", "The d shell of Sr is wide enough to take in part of the neighbours' states, so its weight in the filled states can be too high.", "These states are calculated without spin–orbit coupling, which would split Hg 5d.", "The remaining notes are on the crystal's structure and ground state.", "Without spin–orbit coupling, a narrow gap in r²SCAN+rVV10 of a compound of Sb, Te, Hg or Tl can be too wide as well as too narrow."], "caution": "Some of these results are doubtful; see the notes after them.", "values": {"filled_shells": {"Hg 5d": {"electrons_per_atom": 9.9, "centre_eV": -7.32, "lower_mark_eV": -8.0, "upper_mark_eV": -6.6}, "P 3p": {"electrons_per_atom": 4.7, "centre_eV": -1.75, "lower_mark_eV": -4.3, "upper_mark_eV": -0.8}}, "shares_within_0.3_eV_of_the_valence_band_top_percent": {"P 3p": 81, "Sr 4d": 12, "Hg 5d": 4, "the rest": 3}, "shares_within_0.3_eV_of_the_conduction_band_bottom_percent": {"P 3p": 26, "Sr 4d": 21, "Hg 5d": 1, "the rest": 52}, "shares_of_the_highest_filled_state_percent": {"P 3p": 87, "Sr 4d": 7, "Hg 5d": 5, "the rest": 2}, "shares_of_the_lowest_empty_state_percent": {"P 3p": 19, "Sr 4d": 19, "Hg 5d": 1, "the rest": 61}}, "structure": {"cell": {"a": 4.327, "b": 16.539, "c": 7.426}, "sites": [["Sr", "4a", 0, 0.0344, 0], ["Sr", "4a", 0, 0.2028, 0.3446], ["Hg", "4a", 0, 0.4013, 0.1553], ["P", "4a", 0, 0.1755, 0.751], ["P", "4a", 0, 0.4366, 0.7945]], "relaxed_in": "r²SCAN+rVV10", "starting_structure": "a calculated one from the Open Quantum Materials Database"}, "ground_state": {"method": "r²SCAN+rVV10", "program": "our DFT code", "energy_above_hull_meV_per_atom": 0, "magnetic_order": "none"}, "notes_on_the_results": {"notes": ["The rest of the states lies in shells that aren't named, such as most elements' outer s, or in no orbital, as between the atoms. At the conduction-band bottom it is so large that the named shells are a poor description. Most metals' empty p shells aren't projected on, so their neighbours' counts and shares take in part of that weight."]}, "run_times": {"this_property": ["Our DFT code, r²SCAN+rVV10 single point with density of states, 2 runs (10 atoms, 196 k-points, 1,352-point k-mesh for the density of states): 85 to 94 s each on 16 vCPUs (Intel Xeon).", "Of these, the runs added for the analysis of the shells (methods run: r²SCAN+rVV10) used 25 vCPU-minutes.", "Of these, the runs added for the analysis of the band edges (methods run: r²SCAN+rVV10) used 23 vCPU-minutes.", "A calculation may also rest on runs that weren't added for it."]}}